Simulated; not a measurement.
{"formula": "MoNiP2", "space_group": "P6_3/mmc", "property": "phonon-limited electrical resistivity", "method": {"name": "Harmonic phonons and their coupling to the electrons by linear response in r²SCAN, without spin–orbit coupling, and then the Boltzmann equation, whose result our own script scales to the converged plasma energy", "program": "dft", "known_error": "In our tests it gave 0.35 to 1.6 times the measured resistivities of 37 compounds, and typically 0.85 times."}, "notes": ["The mesh of phonons stands for a supercell 11 Å wide. The electrons' smearing of 0.4 eV, with which the phonons were calculated, can hide a weak charge-density wave. For the sums over the Fermi surface, the phonons and their coupling were interpolated onto a much denser mesh.", "The resistivity that is given without an axis is the inverse of the conductivity's mean over directions, the mean free path is a mean too, and the plasma energy a root mean square.", "In our tests on 20 superconductors, λ in r²SCAN was typically 1.5 times the value inferred from experiment."], "caution": "Some of these results are doubtful; see the notes after them.", "values": {"resistivity_300K_microohm_cm": 22, "resistivity_by_axis_300K_microohm_cm": {"a": 22, "c": 21}, "resistivity_rise_300K_percent_per_K": 0.39, "resistivity_77K_microohm_cm": 2.5, "resistivity_of_8nm_wire_along_best_of_three_axes_300K_microohm_cm": 40, "current_weighted_mean_free_path_300K_nm": 11, "drude_lifetime_300K_fs": 19, "electronic_thermal_conductivity_by_wiedemann_franz_300K_W_per_m_K": 34, "plasma_energy_eV": 3.4, "plasma_energy_by_axis_eV": {"a": 3.3, "c": 3.5}, "root_mean_square_fermi_speed_1e6_m_per_s": 0.48, "states_of_both_spins_at_fermi_level_per_eV_per_atom": 0.26, "electron_phonon_coupling_lambda": 0.25, "transport_electron_phonon_coupling": 0.25, "phonon_energy_below_which_half_of_the_transport_coupling_lies_meV": 20, "phonon_energy_below_which_half_of_the_resistivity_at_77K_lies_meV": 18}, "structure": {"cell": {"a": 3.331, "c": 11.133}, "sites": [["Mo", "2b", 0, 0, 0.25], ["Ni", "2a", 0, 0, 0], ["P", "4f", "1/3", "2/3", 0.112]], "relaxed_in": "r²SCAN", "starting_structure": "a calculated one from the Materials Project"}, "ground_state": {"method": "r²SCAN", "program": "dft", "energy_above_hull_meV_per_atom": 0, "magnetic_order": "none"}, "notes_on_the_results": {"notes": ["In μΩ cm, the resistivity is 1207 times the transport coupling, λ_tr, over the square of the plasma energy in eV, times 0.91 for how fully 300 K excites the phonons, and times 0.93 for the rest: the current favours the states that scatter least, and the bands change within kT of the Fermi level. The rise with temperature and the value at 77 K are by Ziman's formula, which at 77 K lay 10 to 80% above the full Boltzmann equation in our tests.", "The wire is a square one along c, the best of three directions at right angles, whose walls scatter every electron diffusely. Wires in other directions may differ: in our two tests on cubic metals, they gave up to 7% more in NiAl, and about twice as much in ReO₃.", "The mean free path isn't scaled to the converged plasma energy, and its convergence with the mesh for the Fermi surface wasn't checked. With an eighth of the points on the mesh for the Fermi surface, the resistivity comes out within 1%, and the wire's differs by 1%. The full mesh's density of states is within 3% of the converged one. The phonons' own mesh wasn't refined. At q = (0, 0, 0.5) and q = (0.5, 0, 0.5) in the reciprocal axes of the cell that is given, where a distortion would double the primitive cell, the phonons are merely interpolated, so an instability there could be missed."]}, "run_times": {"this_property": ["r²SCAN single point, 2 runs (8 atoms): 7 s (98 k-points) and 16 s (1,125 k-points) on 4 vCPUs (Intel Xeon).", "r²SCAN relaxation (8 atoms, 484 k-points, 5 steps): 19 s on 4 vCPUs (Intel Xeon).", "r²SCAN DFPT electron–phonon coupling with its ground state, Boltzmann resistivity and Eliashberg equations (8 atoms, 432 k-points, 16-point q-mesh, 8,192-point fine k- and q-mesh): 14 min on 60 vCPUs (Intel Xeon).", "Together these used 14 vCPU-hours."]}}